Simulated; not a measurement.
{"formula": "LaCo3Ni2", "space_group": "P6/mmm", "property": "Bader charges", "method": {"name": "r²SCAN, with Bader's analysis of the density", "program": "our DFT code", "known_error": "In our tests on over 100 crystals, our DFT code's and VASP's mean charges of an element differed by 0.01 e in the median, and by about 0.3 e at most, in perchlorates, where our DFT code's match a calculation with all the electrons."}, "notes": ["A Bader charge is not an oxidation state: in a salt it's usually smaller, and in an alloy it also counts how the atoms share the space.", "Our own script averages the atoms' charges, and gives any maximum of the density on a bond between two like atoms of a non-metal or metalloid to those atoms.", "Electrons between the atoms, as in an electride, count as an atom's unless the density has a maximum there.", "The remaining notes are on the crystal's structure and ground state.", "r²SCAN puts the magnetic metals Cr, Fe and Co too low in energy beside many of their compounds, so one that has been made can seem unstable, most of all where that element is among its competing phases.", "r²SCAN can give a metal moments that are too large, or that the real one lacks, and can choose the wrong order."], "caution": "The crystal's structure or ground state is in some doubt; see the notes after the results.", "values": {"mean_charges_e": {"La": 1.39, "Co": -0.2, "Ni": -0.4}, "mean_basin_volumes_Å3": {"La": 19.1, "Co": 13.6, "Ni": 12.9}}, "structure": {"cell": {"a": 4.908, "c": 4.111}, "sites": [["La", "1a", 0, 0, 0], ["Co", "3g", 0.5, 0, 0.5], ["Ni", "2c", "1/3", "2/3", 0]], "relaxed_in": "r²SCAN", "starting_structure": "a calculated one from the Alexandria database"}, "ground_state": {"method": "r²SCAN", "program": "our DFT code", "energy_above_hull_meV_per_atom": 101, "magnetic_order": "ferromagnetic", "kind_of_order_is_decided_in_this_method": false}, "notes_on_the_results": {"notes": ["The remaining notes are on the crystal's structure and ground state.", "The magnetic order is undecided, since the lowest states are too close to rank with confidence."]}, "run_times": {"this_property": ["Our DFT code, r²SCAN single point with Bader charges (6 atoms, 1,200 k-points, spin-polarised): 3.7 min on 4 vCPUs (Intel Xeon)."]}}